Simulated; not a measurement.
{"formula": "AgCrTe4", "space_group": "P2/m", "property": "magnetic moments under pressure", "method": {"name": "r²SCAN+rVV10, from cells of slightly less and more volume with the shape and atoms relaxed, at 0 K", "program": "dft", "known_error": "In our tests of r²SCAN on three strongly magnetic metals, the net moment's fall with pressure was within 12% of the measured one in two of them, but three times too small in YFe₂, and in 29 crystals whose d ln m/d ln V was 1 or more, another meta-GGA found no magnetic order in half, and typically differed by a factor of two in the rest."}, "notes": ["The values leave out spin–orbit coupling.", "The remaining notes are on the crystal's structure and ground state.", "r²SCAN+rVV10 can give a metal moments that are too large, or that the real one lacks, and can choose the wrong order."], "structure": {"cell": {"a": 5.479, "b": 4.084, "c": 7.403, "beta": 91.35}, "sites": [["Ag", "1a", 0, 0, 0], ["Cr", "1f", 0, 0.5, 0.5], ["Te", "2m", 0.2933, 0, 0.3797], ["Te", "2n", 0.2275, 0.5, 0.8284]], "relaxed_in": "r²SCAN+rVV10", "starting_structure": "a calculated one, made by putting other elements into a structure from the Materials Project or the Crystallography Open Database and relaxing it with the learned potential PET-OMat"}, "values": {"log_moment_slope_with_log_volume": 0.48, "hydrostatic_bulk_modulus_GPa": 34.6}, "ground_state": {"method": "r²SCAN+rVV10", "program": "dft", "energy_above_hull_meV_per_atom": 32, "magnetic_order": "antiferromagnetic"}, "notes_on_the_results": {"notes": ["With 2% less and more volume (steps of 0.02 in ln V), and the shape and atoms relaxed, in the same magnetic order, the pressure changes by +0.74 and −0.65 GPa, which is a bulk modulus of 34.6 GPa. Each 1% of volume changes a by 0.44%, b by 0.14% and c by 0.42%, and the angles too.", "The integral of the spin density's size, which is 0.71 μB per atom, changes by −0.98% when squeezed and by +0.95% when stretched, so d ln m/d ln V is 0.48."]}, "run_times": {"this_property": ["r²SCAN+rVV10 relaxation in a fixed cell, 7 runs (12 atoms, 294 k-points, spin-polarised): from 37 s (2 steps) to 4.3 min (5 steps) on 16 vCPUs, summing to 15 min."]}}